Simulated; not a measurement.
{"formula": "RbK4I4Br", "space_group": "I4/m", "property": "relaxed structure and formation energy", "method": {"name": "r²SCAN+rVV10", "program": "our DFT code"}, "notes": ["A learned potential took the relaxation's first steps, and DFT finished it. No distortion of lower symmetry was looked for, except any that an order of spins or orbitals brings, so the crystal may be unstable against one.", "The values with spin–orbit coupling rest on a further run, with no atom moved. All the others leave it out. In our tests on six compounds, our DFT code and VASP differed by 0.01 eV per atom on average in the coupling's effect on the formation energy.", "The hull is built from a list of measured and predicted phases of these elements, in the same method. Most of those were relaxed by a learned potential and then loosely by DFT, which in a few left the potential's cell as it was.", "The formation energy is relative to bcc Rb, bcc K, solid I₂ and solid Br₂.", "Our list of phases has no other structure of this formula, so none was compared.", "The gap of a halide in r²SCAN+rVV10 is typically 25 to 35% too narrow, by our tests.", "With spin–orbit coupling a gap in r²SCAN+rVV10 is usually too narrow, so it needn't be nearer the real one than the gap without."], "structure": {"cell": {"a": 11.04, "c": 6.966}, "sites": [["Rb", "2a", 0, 0, 0], ["K", "8h", 0.2118, 0.4009, 0], ["I", "8h", 0.0988, 0.6927, 0], ["Br", "2b", 0, 0, 0.5]], "relaxed_in": "r²SCAN+rVV10", "before_relaxation": {"source": "a calculated one, made by putting other elements into a structure from the Materials Project or the Crystallography Open Database and relaxing it with the learned potential PET-OMat", "space_group": "I4/m", "cell": {"a": 11.329, "c": 7.151}, "sites": [["Rb", "2a", 0, 0, 0], ["K", "8h", 0.2109, 0.4024, 0], ["I", "8h", 0.1009, 0.694, 0], ["Br", "2b", 0, 0, 0.5]]}}, "values": {"formation_energy_eV_per_atom": -1.746, "energy_above_hull_meV_per_atom": 8, "cohesive_energy_eV_per_atom": 2.93, "band_gap_eV": 4.53, "gap_is_direct": true, "least_direct_gap_eV": 4.53, "density_g_per_cm3": 3.24, "volume_Å3_per_atom": 42.45, "magnetic_order": "none", "formation_energy_with_spin_orbit_eV_per_atom": -1.734, "band_gap_with_spin_orbit_eV": 4.23, "least_direct_gap_with_spin_orbit_eV": 4.23, "dimensions_of_bonding": 3, "is_polar": false, "nearest_neighbours_Å": {"K–Br": 3.36, "K–I": 3.45, "Rb–Br": 3.48}, "neighbours": {"Rb": "2 Br at 3.48 Å and 4 I at 3.56 Å [RbBr₂I₄ octahedron]", "K": "1 Br at 3.36 Å and 5 I at 3.45 to 3.58 Å [KBrI₅ octahedron, angles 86 to 93°]", "I": "5 K at 3.45 to 3.58 Å and 1 Rb at 3.56 Å", "Br": "4 K at 3.36 Å and 2 Rb at 3.48 Å"}, "lowest_mixture_of_other_formulas": [{"formula": "KI", "space_group": "Fm-3m", "share_of_atoms": 0.6, "formation_energy_eV_per_atom": -1.693, "structure_is_from": "the Materials Project"}, {"formula": "KBr", "space_group": "Fm-3m", "share_of_atoms": 0.2, "formation_energy_eV_per_atom": -1.979, "structure_is_from": "the Materials Project"}, {"formula": "RbI", "space_group": "Fm-3m", "share_of_atoms": 0.2, "formation_energy_eV_per_atom": -1.71, "structure_is_from": "the Materials Project"}], "energy_above_that_mixture_meV_per_atom": 8}, "notes_on_the_results": {"notes": ["No moments survive from a start with parallel spins.", "The band gap is direct, at Γ."], "on_the_method": {"known_error": "On compounds with a large volume per atom in our tests, it missed measured formation enthalpies by 0.06 eV per atom and volumes by 1.7% on average. Its competing phases and elements may have used any of our builds. Put on one zero, their energies agreed within 0.13 meV per atom in nine of ten, but about one magnetic run in fifty ended in another state."}}, "run_times": {"relaxation_and_ground_state": ["The learned potential PET-MAD, first guess at the structure, which DFT may not use (10 atoms): 11 s on 4 vCPUs (AMD EPYC).", "Our DFT code, r²SCAN+rVV10 single point, 2 runs (10 atoms): 8 s (3×3×3 k-mesh) and 14 s (24 k-points, spin-polarised) on 4 vCPUs (AMD EPYC).", "Our DFT code, r²SCAN+rVV10 relaxation (10 atoms, 24 k-points, 5 steps): 16 s on 4 vCPUs (AMD EPYC).", "Our DFT code, r²SCAN+rVV10 relaxation (10 atoms, 96 k-points, 2 steps): 9 s on 16 vCPUs (AMD EPYC).", "Our DFT code, r²SCAN+rVV10 single point with band energies (10 atoms, 24 k-points, bands at 37 k-points): 5 s on 16 vCPUs (AMD EPYC).", "Our DFT code, r²SCAN+rVV10 single point with band energies (10 atoms, 24 k-points, bands at 3 k-points): 8 s on 4 vCPUs (AMD EPYC).", "Our DFT code, r²SCAN+rVV10+SOC single point with band energies, 2 runs (10 atoms, 3×3×3 k-mesh): 8 s (bands at 7 k-points) and 11 s (with a search for the band edges over many further k-points) on 16 vCPUs (AMD EPYC).", "Together these used 13 vCPU-minutes."]}}